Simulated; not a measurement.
{"formula": "ZrInSb", "space_group": "P4/nmm", "property": "plasma frequency and Fermi velocity", "method": {"name": "r²SCAN+rVV10", "program": "The DFT code and BoltzTraP2 26.3.1", "known_error": "In our tests on 28 metals, its plasma frequencies missed the measured ones by 13% in the median and were mostly too high, most of all in the magnets Fe and FeSn, at 1.7 and 2.6 times the measured."}, "notes": ["BoltzTraP2 interpolated the bands from 147 irreducible k-points. The sums over the Fermi surface are at 300 K, without spin–orbit coupling. The plasma frequency is Drude's, unscreened. All electrons are taken to have one mean free path λ, which isn't calculated. Correlations that make electrons heavier are left out."], "values": {"plasma_frequency_eV": 4.11, "rms_fermi_velocity_1e5_m_per_s": 6.21, "resistivity_times_mean_free_path_1e-16_ohm_m2": 18.5, "lowest_plasma_frequency_eV": 3.33, "highest_plasma_frequency_eV": 4.46, "resistivity_times_mean_free_path_along_best_axis_1e-16_ohm_m2": 15.9, "resistivity_times_mean_free_path_along_worst_axis_1e-16_ohm_m2": 28.1}, "structure": {"origin_choice": 2, "cell": {"a": 3.859, "c": 9.839}, "sites": [["Zr", "2c", 0.25, 0.25, 0.097], ["In", "2c", 0.25, 0.25, 0.418], ["Sb", "2c", 0.25, 0.25, 0.7924]], "relaxed_in": "r²SCAN+rVV10", "starting_structure": "a calculated one from the Alexandria database"}, "ground_state": {"method": "r²SCAN+rVV10", "program": "dft", "energy_above_hull_meV_per_atom": 68, "magnetic_order": "none"}, "notes_on_the_results": {"notes": ["The plasma frequency is 4.46 eV in the ab plane and 3.33 along c, with a root mean square of 4.11. On their own k-mesh, these sums have 0.41 states per eV and atom at the Fermi level.", "The resistivity times λ is 15.9 × 10⁻¹⁶ Ω m² in the ab plane and 28.1 along c, with a harmonic mean of 18.5."]}, "run_times": {"this_property": ["r²SCAN+rVV10 single point with band energies (6 atoms, 294 k-points, bands at 60 k-points): 11 s on 4 vCPUs (AMD EPYC).", "r²SCAN+rVV10 single point with band energies, 2 runs (6 atoms, 294 k-points): 7 s (bands at 147 k-points) and 8 s (bands at 320 k-points) on 16 vCPUs (AMD EPYC).", "BoltzTraP2, band interpolation and Boltzmann transport, 2 runs (6 atoms, 6 bands): 4 s (147 irreducible k-points) and 5 s (60 irreducible k-points) on 4 vCPUs (AMD EPYC).", "Together these used 5.3 vCPU-minutes."]}}